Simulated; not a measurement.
{"formula": "TaAl3", "space_group": "I4/mmm", "property": "relaxed structure and ground state", "method": {"name": "r²SCAN", "program": "VASP 6.6.1", "in_general": "The crystal is relaxed with density functional theory in VASP, a plane-wave PAW code, using r²SCAN, a meta-GGA functional, with spin. DFT starts from a learned potential's guess (PET-MAD or PET-OMat) where that lies near the starting structure, and from the starting structure too where the guess goes far. A few collinear magnetic orders are tried wherever a moment survives, and the relaxation keeps the starting symmetry unless such an order lowers it. All this is at 0 K, for perfectly ordered crystals, without zero-point energy, spin–orbit coupling, a Hubbard U or long-range dispersion forces. VASP gives the energies, forces and stresses, and our own optimiser moves the atoms and the cell, with the stress corrected for the finite cutoff."}, "structure": {"cell": {"a": 3.833, "c": 8.494}, "sites": [["Ta", "2a", 0, 0, 0], ["Al", "2b", 0, 0, 0.5], ["Al", "4d", 0, 0.5, 0.25]], "relaxed_in": "r²SCAN", "starting_structure": "a measured one from the Crystallography Open Database", "before_relaxation": {"space_group": "I4/mmm", "cell": {"a": 3.841, "c": 8.54}, "sites": [["Ta", "2a", 0, 0, 0], ["Al", "2b", 0, 0, 0.5], ["Al", "4d", 0, 0.5, 0.25]]}}, "values": {"volume_Å3_per_atom": 15.6, "density_g_per_cm3": 6.97, "formation_energy_eV_per_atom": -0.368, "cohesive_energy_eV_per_atom": 5.04, "band_gap_eV": 0.0, "magnetic_order": "none"}, "measured": ["Measured at an unlisted temperature: a = 3.841 Å and c = 8.540 Å (Condron et al., Inorganic Chemistry, 2003; COD 4312726). The relaxed volume is 0.9% smaller."], "notes_on_the_results": {"notes": ["Relaxed TaAl₃: space group I4/mmm, 4 atoms in the primitive cell, 15.60 Å³ per atom, 6.97 g/cm³", "Neighbours: Ta has 12 Al (4 at 2.71 and 8 at 2.86 Å) [cuboctahedron]. Al1 has 4 Ta at 2.71 Å and 8 Al at 2.86 Å [cuboctahedron]. Al2 has 8 Al (4 at 2.71 and 4 at 2.86 Å) and 4 Ta at 2.86 Å [cuboctahedron]. The shortest Ta–Ta distance is 3.83 Å.", "Formation energy: −0.368 eV per atom, from bcc Ta (space group Im-3m) and fcc Al (space group Fm-3m).", "Cohesive energy: 5.04 eV per atom, from free atoms. The elements' own are Ta 7.90, Al 3.60. These all leave out spin–orbit coupling, which usually lowers a free atom's energy more than a bound one's, and so would probably lower the crystal's cohesive energy by up to about 0.11 eV per atom.", "Magnetism: no moments survive from a start with parallel spins.", "Band gap (r²SCAN): none, as the valence and conduction bands overlap, by at least 0.46 eV. The density of states at the Fermi level, averaged over about 0.1 eV, is 0.16 per eV per atom."]}, "run_times": {"this_calculation": ["VASP, r²SCAN single point (4 atoms, 75 k-points, spin-polarised, light settings): 26 s on 4 vCPUs (AMD EPYC).", "The learned potential PET-OMat, finite-difference Hessian to precondition DFT's relaxation, 2 runs (4 atoms): 6 to 10 s each on 4 vCPUs (Intel Xeon).", "VASP, r²SCAN relaxation (4 atoms, 400 k-points, 2 steps): 46 s on 4 vCPUs (Intel Xeon).", "VASP, r²SCAN relaxation (4 atoms, 2,025 k-points, 2 steps): 62 s on 16 vCPUs (AMD EPYC).", "VASP, r²SCAN single point with band energies (4 atoms, 800 k-points, bands at 760 k-points): 4.3 min on 4 vCPUs (AMD EPYC).", "Together these used 40 vCPU-minutes."]}}